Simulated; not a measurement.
{"formula": "LiNb2O5", "space_group": "Cmcm", "property": "Raman spectrum", "method": {"name": "harmonic modes at Γ, from force constants by perturbation theory in r²SCAN", "program": "The DFT code, with our own scripts for the modes and their symmetries", "known_error": "In our tests on 8 metals, half of 23 measured Raman lines were met within 2.1%, but three were 13 to 15% off."}, "notes": ["Only a few kinds of bond are examined in naming a mode's motion, so it may also stretch others.", "The lines' areas aren't calculated.", "The k-points can move a metal's low modes far: in our tests a denser mesh raised one by half in one metal, and made a large imaginary one real in another."], "caution": "Some of these results are doubtful; see the notes after them.", "values": {"lines_allowed_by_symmetry": 24, "strongest_line_cm-1": null, "strongest_line_percent_of_area": null, "strongest_line_efficiency_1e-9_per_cm_per_sr": null, "total_efficiency_1e-9_per_cm_per_sr": null, "lines": [{"frequency_cm-1": 153, "symmetry": "B3g", "kinetic_energy_and_motion": "Nb 75%, O 24%"}, {"frequency_cm-1": 154, "symmetry": "B1g", "kinetic_energy_and_motion": "Nb 56%, Li 25%, O 19%"}, {"frequency_cm-1": 163, "symmetry": "B1g", "kinetic_energy_and_motion": "O 46%, Nb 27%, Li 26%"}, {"frequency_cm-1": 170, "symmetry": "B2g", "kinetic_energy_and_motion": "Nb 90%"}, {"frequency_cm-1": 181, "symmetry": "B2g", "kinetic_energy_and_motion": "O 94%"}, {"frequency_cm-1": 189, "symmetry": "Ag", "kinetic_energy_and_motion": "Nb 56%, O 37%"}, {"frequency_cm-1": 214, "symmetry": "B1g", "kinetic_energy_and_motion": "O 52%, Li 47%; stretches Li–O"}, {"frequency_cm-1": 229, "symmetry": "B3g", "kinetic_energy_and_motion": "Nb 64%, O 33%"}, {"frequency_cm-1": 249, "symmetry": "Ag", "kinetic_energy_and_motion": "Nb 65%, O 21%"}, {"frequency_cm-1": 285, "symmetry": "Ag", "kinetic_energy_and_motion": "O 67%, Nb 22%"}, {"frequency_cm-1": 301, "symmetry": "B3g", "kinetic_energy_and_motion": "O 56%, Nb 42%"}, {"frequency_cm-1": 351, "symmetry": "Ag", "kinetic_energy_and_motion": "Li 48%, O 43%; stretches Li–O"}, {"frequency_cm-1": 357, "symmetry": "B1g", "kinetic_energy_and_motion": "O 86%"}, {"frequency_cm-1": 376, "symmetry": "B3g", "kinetic_energy_and_motion": "Li 81%, O 19%"}, {"frequency_cm-1": 430, "symmetry": "Ag", "kinetic_energy_and_motion": "O 67%, Nb 22%"}, {"frequency_cm-1": 452, "symmetry": "B3g", "kinetic_energy_and_motion": "O 85%; stretches Nb–O"}, {"frequency_cm-1": 464, "symmetry": "B3g", "kinetic_energy_and_motion": "O 96%; stretches Nb–O"}, {"frequency_cm-1": 471, "symmetry": "Ag", "kinetic_energy_and_motion": "O 98%; stretches Nb–O"}, {"frequency_cm-1": 484, "symmetry": "Ag", "kinetic_energy_and_motion": "O 77%, Nb 15%"}, {"frequency_cm-1": 580, "symmetry": "B3g", "kinetic_energy_and_motion": "O 96%; stretches Nb–O"}, {"frequency_cm-1": 644, "symmetry": "B2g", "kinetic_energy_and_motion": "O 96%; stretches Nb–O"}, {"frequency_cm-1": 645, "symmetry": "B1g", "kinetic_energy_and_motion": "O 96%; stretches Nb–O"}, {"frequency_cm-1": 745, "symmetry": "B3g", "kinetic_energy_and_motion": "O 90%; stretches Nb–O"}, {"frequency_cm-1": 769, "symmetry": "Ag", "kinetic_energy_and_motion": "O 91%; stretches Nb–O"}], "optical_modes_by_where_symmetry_allows_them": {"Raman": "8Ag + 5B1g + 3B2g + 8B3g", "infrared": "7B1u + 7B2u + 4B3u", "neither Raman nor infrared": "3Au"}}, "structure": {"cell": {"a": 3.88, "b": 9.902, "c": 10.427}, "sites": [["Li", "4c", 0, 0.1774, 0.25], ["Nb", "8f", 0, 0.1374, 0.5741], ["O", "4c", 0, 0.7908, 0.25], ["O", "8f", 0, 0.0435, 0.1136], ["O", "8f", 0, 0.3149, 0.0533]], "relaxed_in": "r²SCAN", "starting_structure": "a calculated one from the Alexandria database"}, "ground_state": {"method": "r²SCAN", "program": "dft", "energy_above_hull_meV_per_atom": 50, "magnetic_order": "none"}, "notes_on_the_results": {"notes": ["In r²SCAN the crystal has no gap, so any laser would be in resonance.", "A separate calculation of its harmonic spectrum, by frozen waves, found no imaginary mode at its own wavevectors."]}, "run_times": {"this_property": ["r²SCAN DFPT Γ-point phonons with their ground state (16 atoms, 450 k-points): 32 min on 16 vCPUs (Intel Xeon)."]}}